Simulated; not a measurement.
{"formula": "Pt3Zn3Ga", "space_group": "R-3m", "property": "plasma frequency and Fermi velocity", "method": {"name": "r²SCAN", "program": "The DFT code and BoltzTraP2 26.3.1", "known_error": "In our tests on 28 metals, its plasma frequencies missed the measured ones by 13% in the median and were mostly too high, most of all in the magnets Fe and FeSn, at 1.7 and 2.6 times the measured."}, "notes": ["BoltzTraP2 interpolated the bands from 4060 irreducible k-points. The sums over the Fermi surface are at 300 K, without spin–orbit coupling. The plasma frequency is Drude's, unscreened. All electrons are taken to have one mean free path λ, which isn't calculated. Correlations that make electrons heavier are left out."], "values": {"plasma_frequency_eV": 4.83, "rms_fermi_velocity_1e5_m_per_s": 7.3, "resistivity_times_mean_free_path_1e-16_ohm_m2": 16.0, "lowest_plasma_frequency_eV": 4.73, "highest_plasma_frequency_eV": 5.04, "resistivity_times_mean_free_path_along_best_axis_1e-16_ohm_m2": 14.9, "resistivity_times_mean_free_path_along_worst_axis_1e-16_ohm_m2": 16.6}, "structure": {"cell": {"a": 8.491, "c": 5.261}, "sites": [["Pt", "9d", 0.5, 0, 0.5], ["Zn", "9e", 0.5, 0, 0], ["Ga", "3a", 0, 0, 0]], "relaxed_in": "r²SCAN", "starting_structure": "a calculated one from the Alexandria database"}, "ground_state": {"method": "r²SCAN", "program": "dft", "energy_above_hull_meV_per_atom": 80, "magnetic_order": "none"}, "notes_on_the_results": {"notes": ["The plasma frequency is 4.73 eV in the ab plane and 5.04 along c, with a root mean square of 4.83. On their own k-mesh, these sums have 0.26 states per eV and atom at the Fermi level.", "The resistivity times λ is 16.6 × 10⁻¹⁶ Ω m² in the ab plane and 14.9 along c, with a harmonic mean of 16.0."]}, "run_times": {"this_property": ["r²SCAN single point with band energies, 2 runs (7 atoms, 8×8×8 k-mesh): 14 s (bands at 85 k-points) and 28 s (bands at 231 k-points) on 4 vCPUs (AMD EPYC).", "r²SCAN single point with band energies, 9 runs (7 atoms, 8×8×8 k-mesh): from 9 s (bands at 320 k-points) to 21 s (bands at 1,469 k-points) on 16 vCPUs (AMD EPYC), summing to 1.9 min.", "BoltzTraP2, band interpolation and Boltzmann transport, 4 runs (7 atoms, 4 bands): from 10 s (231 irreducible k-points) to 17 s (1,469 irreducible k-points) on 4 vCPUs (AMD EPYC), summing to 52 s.", "BoltzTraP2, band interpolation and Boltzmann transport (7 atoms, 4 bands, 4,060 irreducible k-points): 68 s on 32 vCPUs (AMD EPYC).", "Together these used 73 vCPU-minutes."]}}